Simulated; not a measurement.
{"formula": "BiTaW2O10", "space_group": "Amm2", "property": "orbital make-up of the electronic states", "method": {"name": "r²SCAN, with Löwdin's projections of the states", "program": "our DFT code", "known_error": "In our tests on 61 crystals, our DFT code and VASP agreed within 0.05 eV on a centre and 1 point on a share nine times in ten, but another choice of orbitals often changes a share by 10 to 60% of itself, and typically moves a centre by 0.1 eV, or by 0.3 for an early metal's d and 0.7 for a metal's p."}, "notes": ["Our DFT code projects the states on free atoms' orbitals, made orthogonal by Löwdin's method, and our own script averages over energy, so counts and shares are approximate.", "A shell's centre is the mean energy of the middle 80% of its filled states, over all its element's atoms, and its marks are the means around their 10% and 90% points. Its count includes its share of the bonds, so a formally empty shell has one too.", "What a shell has below the lowest energy that is counted, as in the 2s bands of N, O and F, is left out, so its count can be short.", "Energies are from the valence-band top, and states are counted down to −12 eV, or −17 for Bi 6s. A shell may have gaps between its marks, so its centre is a mean and needn't be a level. Weight in a distant band can pull a mark far out, and the centre too.", "The shares of the highest filled and the lowest empty state are means over any states that are degenerate with them. Those within 0.3 eV can differ, since a flatter band nearby can outweigh that state.", "The rest of the states lies in shells that aren't named, such as most elements' outer s, or in no orbital, as between the atoms. Most metals' empty p shells aren't projected on, so their neighbours' counts and shares take in part of that weight.", "These states are calculated without spin–orbit coupling, which would split Bi 6p, Ta 5d and W 5d.", "The remaining notes are on the crystal's structure and ground state.", "The gap in r²SCAN is typically 20 to 30% too narrow, by our tests."], "values": {"filled_shells": {"Bi 6s": {"electrons_per_atom": 1.8, "centre_eV": -8.29, "lower_mark_eV": -10.3, "upper_mark_eV": -0.7}, "Bi 6p": {"electrons_per_atom": 1.3, "centre_eV": -3.59, "lower_mark_eV": -6.4, "upper_mark_eV": -0.9}, "Ta 5d": {"electrons_per_atom": 2.3, "centre_eV": -4.89, "lower_mark_eV": -6.9, "upper_mark_eV": -2.9}, "W 5d": {"electrons_per_atom": 3.0, "centre_eV": -5.77, "lower_mark_eV": -7.5, "upper_mark_eV": -3.7}, "O 2p": {"electrons_per_atom": 4.8, "centre_eV": -3.75, "lower_mark_eV": -6.7, "upper_mark_eV": -1.4}}, "shares_within_0.3_eV_of_the_valence_band_top_percent": {"O 2p": 77, "Bi 6s": 12, "Bi 6p": 5, "W 5d": 2, "Ta 5d": 1, "the rest": 3}, "shares_within_0.3_eV_of_the_conduction_band_bottom_percent": {"W 5d": 57, "Ta 5d": 25, "O 2p": 17, "the rest": 1}, "shares_of_the_highest_filled_state_percent": {"O 2p": 79, "Bi 6s": 14, "Bi 6p": 3, "W 5d": 1, "Ta 5d": 1, "the rest": 3}, "shares_of_the_lowest_empty_state_percent": {"W 5d": 56, "Ta 5d": 33, "O 2p": 10}}, "structure": {"cell": {"a": 3.77, "b": 12.885, "c": 7.786}, "sites": [["Bi", "2a", 0, 0, 0], ["Ta", "2a", 0, 0, 0.4768], ["W", "4d", 0, 0.2454, 0.7435], ["O", "2b", 0.5, 0, 0.4343], ["O", "2b", 0.5, 0, 0.8745], ["O", "4d", 0, 0.1128, 0.2775], ["O", "4d", 0, 0.1126, 0.636], ["O", "4d", 0, 0.2017, 0.9607], ["O", "4e", 0.5, 0.2521, 0.2127]], "relaxed_in": "r²SCAN", "starting_structure": "a calculated one from the Alexandria database"}, "ground_state": {"method": "r²SCAN", "program": "our DFT code", "energy_above_hull_meV_per_atom": 101, "magnetic_order": "none"}, "run_times": {"this_property": ["Our DFT code, r²SCAN single point with density of states (14 atoms, 112 k-points, 1,215-point k-mesh for the density of states): 32 s on 16 vCPUs (AMD EPYC)."]}}